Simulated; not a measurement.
{"formula": "AgBiAuSe3", "space_group": "P2_1/m", "property": "Mössbauer parameters", "of": {"nucleus": "197Au"}, "method": {"name": "r²SCAN+rVV10", "program": "dft", "known_error": "Those of linear gold(I) were 11 to 38% too small, and those of square-planar gold(III) up to 1.9 mm/s off, most of all where the measured one is near zero."}, "notes": ["Spin–orbit coupling is left out, which can move the gradients at and beside Bi and Au. In our tests it moved some heavy elements' by next to nothing, and Bi's in Bi₂Se₃ by over half."], "structure": {"cell": {"a": 8.04, "b": 4.117, "c": 9.01, "beta": 101.61}, "sites": [["Ag", "2e", 0.159, 0.25, 0.1626], ["Bi", "2e", 0.6713, 0.25, 0.1746], ["Au", "2e", 0.6112, 0.25, 0.5122], ["Se", "2e", 0.0891, 0.25, 0.8624], ["Se", "2e", 0.2085, 0.25, 0.459], ["Se", "2e", 0.6008, 0.25, 0.8614]], "relaxed_in": "r²SCAN+rVV10", "starting_structure": "a calculated one from the Alexandria database"}, "values": {"sites": {"Au": {"isomer_shift_mm_per_s": null, "quadrupole_splitting_mm_per_s": -3.27, "Vzz_1e21_V_per_m2": -28.3, "asymmetry": 0.75, "Vzz_axis": "along b"}}}, "ground_state": {"method": "r²SCAN+rVV10", "program": "dft", "energy_above_hull_meV_per_atom": 85, "magnetic_order": "none"}, "notes_on_the_results": {"notes": ["The parameters are for atoms at rest. Velocities are for the γ ray of 77.3 keV. The splitting has the sign of eQVzz, for the ground level's tabulated quadrupole moment Q of +547 mb (Stone, IAEA, INDC(NDS)-0833, 2021).", "At Au the isomer shift comes out as +1.40 mm/s.", "By Löwdin's projections in the DFT code, Au's d orbitals hold 9.61 electrons, and dxy + dx²−y² − (dxz + dyz)/2 − dz² is +0.13, with z along the axis of Vzz. These counts move charge from anions to cations, so they compare only between sites with like neighbours, and to about 0.03 electron. A positive imbalance makes Vzz more positive, but uneven p orbitals, which aren't counted, often outweigh it.", "The isomer shift is against a source in Pt, from the density at the nucleus by a straight line that is fitted to the measured shifts of 12 sites. It misses those by nearly a fifth of their range, so the shift isn't given as a value."]}, "run_times": {"this_property": ["r²SCAN+rVV10 single point with electric field gradients (12 atoms, 616 k-points): 26 s on 16 vCPUs (Intel Xeon).", "r²SCAN+rVV10 single point with electric field gradients on a coarser k-mesh as a check (12 atoms, 288 k-points): 79 s on 4 vCPUs (Intel Xeon).", "r²SCAN+rVV10 single point (12 atoms, 288 k-points): 52 s on 16 vCPUs (Intel Xeon).", "Together these used 26 vCPU-minutes."]}}